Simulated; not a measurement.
{"formula": "CrCoP", "space_group": "Pnma", "property": "magnetic ordering temperature, exchange couplings and magnons", "method": {"name": "r²SCAN linear response, with a classical Monte Carlo", "program": "The DFT code and UppASD 6.0.2"}, "notes": ["The spins are turned slightly, with all the electrons free to relax, and the energy is mapped on E = −Σ J e·e over pairs of unit vectors, so a positive J favours parallel spins.", "The model leaves out anisotropy, which can hold a collinear order against a small gain.", "The Curie–Weiss temperature is much rougher than an ordering temperature, and can have the wrong sign where couplings compete.", "A coupling's neighbours are the number of such pairs that an atom of its first site has, on average.", "The remaining notes are on the crystal's structure and ground state.", "r²SCAN can give a metal moments that are too large, or that the real one lacks, and can choose the wrong order.", "r²SCAN's large moments on Cr made several metals' volumes over 5% too large in our tests."], "caution": "Some of these results are doubtful; see the notes after them.", "values": {"curie_temperature_K": null, "mean_field_temperature_K": null, "curie_weiss_temperature_K": -573, "model_keeps_the_order": false, "magnon_bandwidth_meV": null, "mean_spins_with_what_they_induce_μB": {"Cr": 2.83, "Co": 0.4}, "chief_couplings": [{"pair": "Co–Co", "distance_Å": 2.59, "neighbours": 1.33, "spins": "parallel", "J_meV": 4.8}, {"pair": "Cr–Co", "distance_Å": 2.68, "neighbours": 0.5, "spins": "parallel", "J_meV": 21.4}, {"pair": "Cr–Co", "distance_Å": 2.68, "neighbours": 1, "spins": "parallel", "J_meV": 10.1}, {"pair": "Cr–Co", "distance_Å": 2.71, "neighbours": 0.5, "spins": "parallel", "J_meV": 6.6}, {"pair": "Cr–Co", "distance_Å": 2.71, "neighbours": 0.5, "spins": "opposed", "J_meV": -2.4}, {"pair": "Cr–Co", "distance_Å": 2.71, "neighbours": 0.5, "spins": "opposed", "J_meV": -0.3}, {"pair": "Cr–Co", "distance_Å": 2.73, "neighbours": 0.25, "spins": "parallel", "J_meV": 24.1}, {"pair": "Cr–Co", "distance_Å": 2.73, "neighbours": 0.75, "spins": "67% opposed", "J_meV": 11.5}, {"pair": "Cr–Co", "distance_Å": 2.73, "neighbours": 0.5, "spins": "half opposed", "J_meV": 2.8}, {"pair": "Cr–Cr", "distance_Å": 2.88, "neighbours": 1, "spins": "parallel", "J_meV": -52.0}, {"pair": "Cr–Cr", "distance_Å": 2.88, "neighbours": 1, "spins": "opposed", "J_meV": -16.8}, {"pair": "Cr–Cr", "distance_Å": 3.12, "neighbours": 0.5, "spins": "parallel", "J_meV": -86.7}, {"pair": "Cr–Cr", "distance_Å": 3.12, "neighbours": 0.5, "spins": "opposed", "J_meV": -52.4}, {"pair": "Cr–Cr", "distance_Å": 3.12, "neighbours": 1, "spins": "half opposed", "J_meV": -22.0}, {"pair": "Cr–Cr", "distance_Å": 3.52, "neighbours": 2, "spins": "parallel", "J_meV": {"from": -8.5, "to": 33.9}}, {"pair": "Cr–Cr", "distance_Å": 4.6, "neighbours": 2, "spins": "half opposed", "J_meV": 6.6}, {"pair": "Cr–Cr", "distance_Å": 4.6, "neighbours": 1, "spins": "opposed", "J_meV": -6.0}, {"pair": "Cr–Cr", "distance_Å": 4.6, "neighbours": 1, "spins": "parallel", "J_meV": -2.5}, {"pair": "Cr–Cr", "distance_Å": 4.75, "neighbours": 1, "spins": "parallel", "J_meV": 21.5}, {"pair": "Cr–Cr", "distance_Å": 4.75, "neighbours": 1, "spins": "opposed", "J_meV": -0.3}]}, "structure": {"cell": {"a": 5.872, "b": 3.519, "c": 6.667}, "sites": [["Cr", "4c", 0.0258, 0.25, 0.1698], ["Co", "4c", 0.1441, 0.25, 0.5659], ["P", "4c", 0.2714, 0.25, 0.8757]], "relaxed_in": "r²SCAN", "starting_structure": "a calculated one from the Materials Project"}, "ground_state": {"method": "r²SCAN", "program": "dft", "energy_above_hull_meV_per_atom": 0, "magnetic_order": "ferrimagnetic", "kind_of_order_is_decided_in_this_method": false}, "notes_on_the_results": {"notes": ["In this calculation it is a metal.", "All of one atom's couplings add up to: Cr +14.8, Co +48.7 meV. In such a sum each counts as positive where it favours this order. The model fades them out between 12 and 24 Å, and each sum is of the faded ones, though the chief couplings are given whole. Pairs that the crystal's symmetry relates have different couplings in this order, which no Heisenberg model on a rigid lattice would give. One cause may be that the order strains the cell, so that the pairs' lengths differ from those listed by up to 0.07 Å. The couplings are therefore averaged, and then add up to: Cr +39.6, Co +34.3 meV. In the model, parallel spins lie 45 meV per spin above this order, with the structure held.", "Cooled in UppASD, the model ends in a spiral or canted state, 44 meV per spin below this order. That gain is 70.1% of the cooled state's energy. In that state the Cr–Cr pairs at 2.88 Å that are parallel in this order have a mean cosine of −0.99, and the Cr–Cr pairs at 3.12 Å that are parallel in this order have a mean cosine of −0.42. That is for the averaged couplings. With those that were calculated, a small turn lowers this order's energy markedly, so a canted state or another order may lie lower.", "In a classical Monte Carlo (UppASD) the cooled state orders at 274 K, against 601 K in mean field. Since that state isn't the collinear order that was calculated, neither of its temperatures is given as a value. Couplings from small turns may not hold so far from the calculated order, so they suggest only that turning some spins would lower it. Pairs with the small moments of Co carry 28% of the couplings. Such moments change their size as they turn, which the model leaves out, so the temperatures are rough. In a ferrimagnet the Curie–Weiss temperature describes only the susceptibility far above the transition, and says little about the transition itself.", "The response is on a k-mesh of 768 points, with a smearing of 0.1 eV.", "A metal's distant couplings converge slowly. In our test on 142 metals of up to 16 atoms, by the force theorem, a k-mesh 1.5 times as fine, with the couplings faded out by 36 Å, changed the mean-field temperature by a median 1%. It changed those stiffnesses and magnon speeds that we would give as values by a median 3%, and one in ten by over 14%, and it reversed the order's stability against small turns in 9 of the metals.", "The remaining notes are on the crystal's structure and ground state.", "The magnetic order is undecided, since the lowest states are too close to rank with confidence.", "In its magnetic order, a distortion strains the crystal by up to 0.4% and shifts atoms by up to 0.06 Å, which is averaged out in the structure that is given."]}, "run_times": {"this_property": ["r²SCAN single point (12 atoms, 96 k-points, spin-polarised, light settings): 50 s on 4 vCPUs (AMD EPYC).", "r²SCAN single point with exchange couplings (12 atoms, 768 k-points, spin-polarised): 27 min on 60 vCPUs (Intel Xeon).", "UppASD, classical Heisenberg Monte Carlo temperature scan with the model's ground state (7 spins and 10,302 couplings per cell, supercells of some thousands of spins): 25 min on 4 vCPUs (AMD EPYC).", "Together these used 29 vCPU-hours."]}}